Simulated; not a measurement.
{"formula": "NiIrCuGa", "space_group": "F-43m", "property": "plasma frequency and Fermi velocity", "method": {"name": "r²SCAN", "program": "The DFT code and BoltzTraP2 26.3.1", "known_error": "In our tests on 28 metals, its plasma frequencies missed the measured ones by 13% in the median and were mostly too high, most of all in the magnets Fe and FeSn, at 1.7 and 2.6 times the measured."}, "notes": ["BoltzTraP2 interpolated the bands from 145 irreducible k-points. The sums over the Fermi surface are at 300 K, without spin–orbit coupling. The plasma frequency is Drude's, unscreened. All electrons are taken to have one mean free path λ, which isn't calculated. Correlations that make electrons heavier are left out."], "values": {"plasma_frequency_eV": 5.21, "rms_fermi_velocity_1e5_m_per_s": 5.37, "resistivity_times_mean_free_path_1e-16_ohm_m2": 12.1}, "structure": {"cell": {"a": 5.843}, "sites": [["Ni", "4a", 0, 0, 0], ["Ir", "4b", 0.5, 0.5, 0.5], ["Cu", "4c", 0.25, 0.25, 0.25], ["Ga", "4d", 0.75, 0.75, 0.75]], "relaxed_in": "r²SCAN", "starting_structure": "a calculated one from the Alexandria database"}, "ground_state": {"method": "r²SCAN", "program": "dft", "energy_above_hull_meV_per_atom": 26, "magnetic_order": "none"}, "notes_on_the_results": {"notes": ["On their own k-mesh, these sums have 0.45 states per eV and atom at the Fermi level."]}, "run_times": {"this_property": ["r²SCAN single point with band energies, 3 runs (4 atoms, 1,024 k-points): from 9 s (bands at 56 k-points) to 16 s (bands at 320 k-points) on 4 vCPUs (AMD EPYC), summing to 36 s.", "BoltzTraP2, band interpolation and Boltzmann transport, 2 runs (4 atoms, 4 bands): 10 s (56 irreducible k-points) and 12 s (145 irreducible k-points) on 4 vCPUs (Intel Xeon).", "Together these used 3.9 vCPU-minutes."]}}